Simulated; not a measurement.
{"formula": "Ni3Se2", "space_group": "R32", "property": "Raman spectrum", "method": {"name": "harmonic modes at Γ, from force constants by perturbation theory in r²SCAN", "program": "The DFT code, with our own scripts for the modes and their symmetries", "known_error": "In our tests on 8 metals, half of 23 measured Raman lines were met within 2.1%, but three were 13 to 15% off."}, "notes": ["Only a few kinds of bond are examined in naming a mode's motion, so it may also stretch others.", "The lines' areas aren't calculated.", "The k-points can move a metal's low modes far: in our tests a denser mesh raised one by half in one metal, and made a large imaginary one real in another."], "caution": "Some of these results are doubtful; see the notes after them.", "values": {"lines_allowed_by_symmetry": 6, "strongest_line_cm-1": null, "strongest_line_percent_of_area": null, "strongest_line_efficiency_1e-9_per_cm_per_sr": null, "total_efficiency_1e-9_per_cm_per_sr": null, "lines": [{"frequency_cm-1": 155, "symmetry": "A1", "kinetic_energy_and_motion": "Se 73%, Ni 27%"}, {"frequency_cm-1": 163, "symmetry": "E", "kinetic_energy_and_motion": "Se 69%, Ni 31%"}, {"frequency_cm-1": 193, "symmetry": "E", "kinetic_energy_and_motion": "Ni 94%"}, {"frequency_cm-1": 233, "symmetry": "E", "kinetic_energy_and_motion": "Ni 52%, Se 48%; stretches Ni–Se"}, {"frequency_cm-1": 272, "symmetry": "E", "kinetic_energy_and_motion": "Ni 70%, Se 30%; stretches Ni–Se"}, {"frequency_cm-1": 274, "symmetry": "A1", "kinetic_energy_and_motion": "Ni 73%, Se 27%; stretches Ni–Se"}], "optical_modes_by_where_symmetry_allows_them": {"Raman": "2A1", "infrared": "2A2", "Raman and infrared": "4E"}}, "structure": {"cell": {"a": 5.978, "c": 7.202}, "sites": [["Ni", "9d", 0.2473, 0, 0], ["Se", "6c", 0, 0, 0.2575]], "relaxed_in": "r²SCAN", "starting_structure": "a measured one from the Crystallography Open Database"}, "ground_state": {"method": "r²SCAN", "program": "dft", "energy_above_hull_meV_per_atom": 0, "magnetic_order": "none"}, "notes_on_the_results": {"notes": ["In r²SCAN the crystal has no gap, so any laser would be in resonance.", "A separate calculation of its harmonic spectrum, by frozen waves, found no imaginary mode at its own wavevectors."]}, "run_times": {"this_property": ["r²SCAN DFPT Γ-point phonons with their ground state (5 atoms, 1,372 k-points): 5.6 min on 16 vCPUs (AMD EPYC)."]}}